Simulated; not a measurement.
{"formula": "KYCuBr5", "space_group": "C2/c", "property": "orbital make-up of the electronic states", "method": {"name": "r²SCAN+rVV10, with Löwdin's projections of the states", "program": "our DFT code", "known_error": "In our tests on 61 crystals, our DFT code and VASP agreed within 0.05 eV on a centre and 1 point on a share nine times in ten, but another choice of orbitals often changes a share by 10 to 60% of itself, and typically moves a centre by 0.1 eV, or by 0.3 for an early metal's d and 0.7 for a metal's p."}, "notes": ["Our DFT code projects the states on free atoms' orbitals, made orthogonal by Löwdin's method, and our own script averages over energy, so counts and shares are approximate.", "A shell's centre is the mean energy of the middle 80% of its filled states, over all its element's atoms, and its marks are the means around their 10% and 90% points. Its count includes its share of the bonds, so a formally empty shell has one too.", "Energies are from the valence-band top, and states are counted down to −12 eV, or −17 for K 3p, Y 4d and Br 4p. A shell may have gaps between its marks, so its centre is a mean and needn't be a level. Weight in a distant band can pull a mark far out, and the centre too.", "The shares of the highest filled and the lowest empty state are means over any states that are degenerate with them. Those within 0.3 eV can differ, since a flatter band nearby can outweigh that state.", "The rest of the states lies in shells that aren't named, such as most elements' outer s, or in no orbital, as between the atoms. Most metals' empty p shells aren't projected on, so their neighbours' counts and shares take in part of that weight.", "The d shell of Y is wide enough to take in part of the neighbours' states, so its weight in the filled states can be too high.", "These states are calculated without spin–orbit coupling, which would split Br 4p.", "The remaining notes are on the crystal's structure and ground state.", "r²SCAN binds monovalent Cu in halides too weakly against divalent Cu and the metal, by 0.3 to 0.5 eV for each Cu atom in our tests against measurement. So it makes the real CuCl, CuBr and CuI unstable, and halides with less Cu too stable.", "r²SCAN+rVV10 puts Cu's and Ag's filled d levels too high, so such a compound's gap is typically 1 to 2 eV too narrow, and can close."], "structure": {"cell": {"a": 8.933, "b": 12.011, "c": 10.123, "beta": 111.55}, "sites": [["K", "4e", 0, 0.3686, 0.25], ["Y", "4a", 0, 0, 0], ["Cu", "4e", 0, 0.6855, 0.25], ["Br", "4e", 0, 0.0962, 0.25], ["Br", "8f", 0.1287, 0.2027, 0.6226], ["Br", "8f", 0.1871, 0.423, 0.9484]], "relaxed_in": "r²SCAN+rVV10", "starting_structure": "a calculated one from the Alexandria database"}, "values": {"filled_shells": {"K 3p": {"electrons_per_atom": 6.0, "centre_eV": -13.64, "lower_mark_eV": -13.7, "upper_mark_eV": -13.6}, "Y 4d": {"electrons_per_atom": 1.7, "centre_eV": null, "lower_mark_eV": null, "upper_mark_eV": -1.8}, "Cu 3d": {"electrons_per_atom": 9.9, "centre_eV": -0.5, "lower_mark_eV": -2.6, "upper_mark_eV": -0.1}, "Br 4p": {"electrons_per_atom": 5.5, "centre_eV": -3.25, "lower_mark_eV": -4.5, "upper_mark_eV": -2.1}}, "shares_within_0.3_eV_of_the_valence_band_top_percent": {"Cu 3d": 80, "Br 4p": 17, "Y 4d": 2, "the rest": 2}, "shares_within_0.3_eV_of_the_conduction_band_bottom_percent": {"Y 4d": 84, "Br 4p": 5, "the rest": 10}, "shares_of_the_highest_filled_state_percent": {"Cu 3d": 74, "Br 4p": 24, "the rest": 2}, "shares_of_the_lowest_empty_state_percent": {"Y 4d": 83, "Br 4p": 2, "the rest": 14}}, "ground_state": {"method": "r²SCAN+rVV10", "program": "our DFT code", "energy_above_hull_meV_per_atom": 52, "magnetic_order": "none"}, "notes_on_the_results": {"notes": ["Part of Y 4d lies far down, among the s bands, which pull its lower mark down to −14.5 eV, and can pull its centre too, which comes out at −4.72 eV, so neither is given as a value.", "The highest energy at which K 3p holds most of the states is −13.57 eV, and the next band begins 8.40 eV above that."]}, "run_times": {"this_property": ["Our DFT code, r²SCAN+rVV10 single point with density of states (16 atoms, 48 k-points, 384-point k-mesh for the density of states): 26 s on 16 vCPUs (AMD EPYC)."]}}